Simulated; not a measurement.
{"formula": "Sr2Pt3Sn4Ge", "space_group": "P-4m2", "property": "plasma frequency and Fermi velocity", "method": {"name": "r²SCAN", "program": "The DFT code and BoltzTraP2 26.3.1", "known_error": "In our tests on 28 metals, its plasma frequencies missed the measured ones by 13% in the median and were mostly too high, most of all in the magnets Fe and FeSn, at 1.7 and 2.6 times the measured."}, "notes": ["BoltzTraP2 interpolated the bands from 594 irreducible k-points. The sums over the Fermi surface are at 300 K, without spin–orbit coupling. The plasma frequency is Drude's, unscreened. All electrons are taken to have one mean free path λ, which isn't calculated. Correlations that make electrons heavier are left out."], "values": {"plasma_frequency_eV": 3.92, "rms_fermi_velocity_1e5_m_per_s": 6.01, "resistivity_times_mean_free_path_1e-16_ohm_m2": 20.4, "lowest_plasma_frequency_eV": 2.28, "highest_plasma_frequency_eV": 4.53, "resistivity_times_mean_free_path_along_best_axis_1e-16_ohm_m2": 15.8, "resistivity_times_mean_free_path_along_worst_axis_1e-16_ohm_m2": 49.2}, "structure": {"cell": {"a": 4.7, "c": 10.738}, "sites": [["Sr", "2g", 0, 0.5, 0.2456], ["Pt", "1a", 0, 0, 0], ["Pt", "2g", 0, 0.5, 0.6225], ["Sn", "1c", 0.5, 0.5, 0.5], ["Sn", "1d", 0, 0, 0.5], ["Sn", "2g", 0, 0.5, 0.8673], ["Ge", "1b", 0.5, 0.5, 0]], "relaxed_in": "r²SCAN", "starting_structure": "a calculated one from the Alexandria database"}, "ground_state": {"method": "r²SCAN", "program": "dft", "energy_above_hull_meV_per_atom": 43, "magnetic_order": "none"}, "notes_on_the_results": {"notes": ["The plasma frequency is 4.53 eV in the ab plane and 2.28 along c, with a root mean square of 3.92. On their own k-mesh, these sums have 0.39 states per eV and atom at the Fermi level.", "The resistivity times λ is 15.8 × 10⁻¹⁶ Ω m² in the ab plane and 49.2 along c, with a harmonic mean of 20.4."]}, "run_times": {"this_property": ["r²SCAN single point with band energies (10 atoms, 196 k-points, bands at 40 k-points): 32 s on 4 vCPUs (AMD EPYC).", "r²SCAN single point with band energies, 6 runs (10 atoms, 196 k-points): from 16 s (bands at 98 k-points) to 47 s (bands at 320 k-points) on 16 vCPUs (AMD EPYC), summing to 3.4 min.", "BoltzTraP2, band interpolation and Boltzmann transport, 4 runs (10 atoms, 5 bands): from 3 s (40 irreducible k-points) to 5 s (594 irreducible k-points) on 4 vCPUs (AMD EPYC), summing to 15 s.", "Together these used 57 vCPU-minutes."]}}